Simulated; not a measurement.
{"formula": "Na3AgO2", "space_group": "Ibam", "property": "point defect", "of": {"defect": "interstitial H"}, "method": {"name": "HSE06 supercell at one k-point, with the atoms held where r²SCAN left them after a search in PBEsol, and corrected for its size", "program": "VASP 6.6.1, with our DFT code for the band gap and the permittivities, and pydefect 0.10.1 for the correction"}, "notes": ["Charges from +1 to −1 were calculated, in a supercell of 60 atoms whose images lie 10.2 Å apart. There, at one mean-value k-point, away from Γ, VASP relaxed eleven defect structures with PBEsol, and then, with r²SCAN, the best at each charge that the defect held. A relaxation stops, often at its first step in the second functional, once it is predicted to gain under 4 meV more in the first or 8 meV in the second, and that gain is counted. One that runs out of steps may have up to 50 meV left. The size correction (after Kumagai and Oba) uses a static permittivity of 6.8 to 7.1 by axis.", "Only its likeliest places were calculated, so a lower one may have been missed. Only the nearest neighbours are listed, so longer bonds may be left out.", "The remaining notes are on the crystal's structure and ground state.", "r²SCAN puts Cu's and Ag's filled d levels too high, so such a compound's gap is typically 0.8 to 1.5 eV too narrow, and can close."], "caution": "The crystal's structure or ground state is in some doubt; see the notes after the results.", "structure": {"cell": {"a": 5.432, "b": 10.843, "c": 5.882}, "sites": [["Na", "4a", 0, 0, 0.25], ["Na", "8g", 0, 0.2604, 0.25], ["Ag", "4d", 0.5, 0, 0], ["O", "8j", 0.2258, 0.1353, 0]], "relaxed_in": "r²SCAN", "starting_structure": "a measured one from the Crystallography Open Database"}, "values": {"host_band_gap_eV": 2.28, "stable_charges": [1, 0, -1], "transition_levels": [{"charges": "+1/0", "above_valence_band_eV": 1.55, "below_conduction_band_eV": 0.72}, {"charges": "0/-1", "above_valence_band_eV": 2.09, "below_conduction_band_eV": 0.19}]}, "ground_state": {"method": "r²SCAN", "program": "our DFT code", "energy_above_hull_meV_per_atom": 0, "magnetic_order": "none"}, "notes_on_the_results": {"notes": ["VASP then ran HSE06 on four of the defect's structures and on the perfect cell, with the atoms held. Those are the states that were stable in r²SCAN or might become so, and the hybrid hasn't tested any other charge. The valence-band top is the perfect cell's highest level, moved by r²SCAN's step from its k-point to the true top, and the gap of 2.3 eV is HSE06's by our DFT code.", "As the Fermi level rises through the gap, the defect's charge goes from +1 to 0, then −1. (+1/0) lies 1.55 eV above the valence-band top and 0.72 eV below the conduction-band bottom. (0/−1) lies 2.09 eV above the valence-band top and 0.19 eV below the conduction-band bottom.", "Counting from the valence-band top, the study from r²SCAN's energies, in the same gap, has (+1/0) at 1.44 eV; (0/−1) at 1.99 eV.", "At a charge of +1, it has 1 O at 0.98 Å. At a charge of 0, with one unpaired electron and 57% of the atoms' spin on one Ag and two O, it has 1 O at 1.00 Å. At a charge of −1, it has 1 O at 1.01 Å.", "In r²SCAN the lowest state at a charge of −1 came from the proton's own structure, and lies 0.13 eV below the best from the other starting structures. From +1 to that state the H stays bonded to O, and one Ag–O bond lengthens from 2.23 to 3.02 Å.", "The remaining notes are on the crystal's structure and ground state.", "Learned potentials relaxed some other structures of this formula and put them higher, and DFT didn't calculate them, so one may still be lower."], "on_the_method": {"known_error": "This sort of defect wasn't checked systematically, but donors' levels deeper than 0.1 eV were 0.3 eV from measured ones on average, and anion vacancies' 0.5 eV."}}, "run_times": {"this_property": ["Our DFT code, r²SCAN single point (12 atoms, 72 k-points): 8 s on 4 vCPUs (AMD EPYC).", "Our DFT code, HSE06 single point with band energies (12 atoms, 75 k-points, bands at 1 k-point): 37 s on 16 vCPUs (AMD EPYC).", "Our DFT code, r²SCAN single point with band energies (12 atoms, 135 k-points, bands at 4 k-points): 12 s on 4 vCPUs (AMD EPYC).", "Our DFT code, r²SCAN DFPT Γ-point phonons, permittivity and Born charges with their ground state (12 atoms, 96 k-points, further k-points of its own for the field's response): 38 s on 16 vCPUs (AMD EPYC).", "pydefect, finite-size charge corrections, 15 runs: 2 to 3 s each on 4 vCPUs, summing to 31 s.", "Its runs, timed or not, include those on the perfect crystal, and the semilocal search for the defect's structures."]}}